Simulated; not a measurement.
{"formula": "Mg4NiGa", "space_group": "C2/c", "property": "orbital make-up of the electronic states", "method": {"name": "r²SCAN, with Löwdin's projections of the states", "program": "our DFT code", "known_error": "In our tests on 61 crystals, our DFT code and VASP agreed within 0.05 eV on a centre and 1 point on a share nine times in ten, but another choice of orbitals often changes a share by 10 to 60% of itself, and typically moves a centre by 0.1 eV, or by 0.3 for an early metal's d and 0.7 for a metal's p."}, "notes": ["Our DFT code projects the states on free atoms' orbitals, made orthogonal by Löwdin's method, and our own script averages over energy, so counts and shares are approximate.", "A shell's centre is the mean energy of the middle 80% of its filled states, over all its element's atoms, and its marks are the means around their 10% and 90% points. Its count includes its share of the bonds, so a formally empty shell has one too.", "Energies are from the Fermi level, and states are counted down to −12 eV, or −17 for Ga 4s and Ga 4p. A shell may have gaps between its marks, so its centre is a mean and needn't be a level. Weight in a distant band can pull a mark far out, and the centre too.", "Densities of states are of both spins, and are converged to about 5%, except beside narrow peaks and in dips. Those at the Fermi level are averaged over about 0.1 eV, so beside a steep edge they take in its tail."], "caution": "Some of these results are doubtful; see the notes after them.", "values": {"filled_shells": {"Ni 3d": {"electrons_per_atom": 9.1, "centre_eV": -1.64, "lower_mark_eV": -2.6, "upper_mark_eV": -0.7}, "Ga 4s": {"electrons_per_atom": 1.7, "centre_eV": -6.23, "lower_mark_eV": -8.1, "upper_mark_eV": -2.3}, "Ga 4p": {"electrons_per_atom": 3.6, "centre_eV": -2.38, "lower_mark_eV": -4.8, "upper_mark_eV": -0.5}}, "states_at_the_fermi_level_per_eV_per_atom": 0.36, "mean_states_per_eV_per_atom_in_ranges_from_the_fermi_level": {"−1.5 to 0 eV": 0.75, "−0.3 to 0 eV": 0.4, "0 to 0.3 eV": 0.38, "0 to 1.5 eV": 0.35}, "shares_at_the_fermi_level_percent": {"Ga 4p": 29, "Ni 3d": 18, "Ga 4s": 2, "the rest": 51}, "states_at_the_fermi_level_per_eV_per_atom_of_its_element": {"Ni 3d": 0.39, "Ga 4s": 0.054, "Ga 4p": 0.62}}, "structure": {"cell": {"a": 7.858, "b": 12.126, "c": 5.093, "beta": 111.05}, "sites": [["Mg", "8f", 0.1139, 0.1729, 0.0633], ["Mg", "8f", 0.2099, 0.4259, 0.3408], ["Ni", "4e", 0, 0.0029, 0.25], ["Ga", "4e", 0, 0.6302, 0.25]], "relaxed_in": "r²SCAN", "starting_structure": "a calculated one from the Alexandria database"}, "ground_state": {"method": "r²SCAN", "program": "our DFT code", "energy_above_hull_meV_per_atom": 71, "magnetic_order": "none"}, "notes_on_the_results": {"notes": ["Within 1.5 eV of the Fermi level the density of states, per eV and atom and averaged over about 0.1 eV, is highest (1.55) at the lower end of that range. Within 1.5 eV of the Fermi level it is lowest (0.29) at +1.10 eV.", "The rest of the states lies in shells that aren't named, such as most elements' outer s, or in no orbital, as between the atoms. At the Fermi level it is so large that the named shells are a poor description. Most metals' empty p shells aren't projected on, so their neighbours' counts and shares take in part of that weight."]}, "run_times": {"this_property": ["Our DFT code, r²SCAN single point with density of states (12 atoms, 288 k-points, 1,694-point k-mesh for the density of states): 50 s on 16 vCPUs (AMD EPYC)."]}}